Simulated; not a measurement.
{"formula": "Mg2Pd2Zn3", "space_group": "C2/m", "property": "electric field gradients and quadrupole couplings", "method": {"name": "r²SCAN", "program": "our DFT code", "known_error": "In our tests on 74 crystals, 83 quadrupole couplings of various elements lay typically 10% from the measured ones, and within 25% four times in five, though small ones can be far off."}, "notes": ["The gradients are for atoms at rest. Vzz is the tensor's principal value of largest size. A coupling is the size of eQVzz/h, for the isotope's tabulated quadrupole moment Q (Stone, IAEA, INDC(NDS)-0833, 2021). A site's number counts its element's sites in the structure's order.", "The gradient at Pd is what is left of large parts that cancel. In our repeats of gradients over 0.3 × 10²¹ V/m² that passed our other checks, our DFT code's and VASP's sizes differed by over a quarter at 3 of 36 sites of Pd and 12 of 55 of Pt."], "caution": "Some of these results are doubtful; see the notes after them.", "values": {"sites": {"Mg": {"Vzz_1e21_V_per_m2": 0.5, "asymmetry": 0.27, "isotope": "25Mg", "quadrupole_coupling_size_MHz": 2.39, "highest_NQR_line_MHz": 0.706}, "Pd": {"Vzz_1e21_V_per_m2": -3.64, "asymmetry": 0.11, "isotope": "105Pd", "quadrupole_coupling_size_MHz": 58.1, "highest_NQR_line_MHz": 17.4}, "Zn1": {"Vzz_1e21_V_per_m2": 5.1, "asymmetry": 0.01, "Vzz_axis": "at 89° to its shortest bond (to Pd)", "isotope": "67Zn", "quadrupole_coupling_size_MHz": 15.0, "highest_NQR_line_MHz": 4.51}, "Zn2": {"Vzz_1e21_V_per_m2": -2.85, "asymmetry": 0.24, "Vzz_axis": "at 81° to its shortest bond (to Zn)", "isotope": "67Zn", "quadrupole_coupling_size_MHz": 8.39, "highest_NQR_line_MHz": 2.49}}}, "structure": {"cell": {"a": 9.148, "b": 3.782, "c": 6.168, "beta": 95.14}, "sites": [["Mg", "4i", 0.1376, 0, 0.4264], ["Pd", "4i", 0.4277, 0, 0.2641], ["Zn", "2a", 0, 0, 0], ["Zn", "4i", 0.2813, 0, 0.8678]], "relaxed_in": "r²SCAN", "starting_structure": "a calculated one from the Alexandria database"}, "ground_state": {"method": "r²SCAN", "program": "our DFT code", "energy_above_hull_meV_per_atom": 63, "magnetic_order": "none"}, "notes_on_the_results": {"notes": ["At Mg and Pd, a coarser mesh of k-points may change the gradient by up to a quarter, or by 0.04 × 10²¹ V/m² where it is small."]}, "run_times": {"this_property": ["Our DFT code, r²SCAN single point with electric field gradients, 2 runs (7 atoms): 17 s (1,944 k-points) and 37 s (4,200 k-points) on 16 vCPUs."]}}